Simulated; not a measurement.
{"formula": "RhPdZn2", "space_group": "P4/mmm", "property": "optical response and colour of a metal", "method": {"name": "r²SCAN", "program": "dft", "known_error": "In our tests on 21 metals, its reflectance near 633 nm missed the measured one by 4 percentage points in the median, but by 19 to 28 in copper, TiN and AuAl₂, and in an earlier test by 38 in VN."}, "notes": ["The spectrum is that of independent particles, without local fields or spin–orbit coupling. The free electrons' damping isn't calculated, but taken as 0.1 eV. The transitions between bands are smeared by 0.1 eV, and their lifetimes, which would smooth peaks and dips, are left out.", "A reflectance is a flat surface's at normal incidence, and the colour is that of its mirror reflection in daylight. They and ε are means over polarisations. The film is free-standing and has that mean ε, and the sunlight is AM1.5G. The sphere is far smaller than the wavelength, and a value for a range is a mean over photon energy.", "The lowest plasmon is taken as the first energy at which ε₁ rises through zero with an ε₂ under 2, or under 5 if that zero is sharp. The strongest peak of energy loss can lie far higher. Over 8 eV ε₁ often grazes zero, so the plasmon can be many eV wide, and another zero could have counted. Its energy hasn't been tested against measurement."], "structure": {"cell": {"a": 3.007, "c": 6.001}, "sites": [["Rh", "1a", 0, 0, 0], ["Pd", "1b", 0, 0, 0.5], ["Zn", "2h", 0.5, 0.5, 0.2419]], "relaxed_in": "r²SCAN", "starting_structure": "a calculated one from the Alexandria database"}, "values": {"unscreened_plasma_energy_of_free_electrons_eV": 5.71, "least_unscreened_plasma_energy_over_polarisations_eV": 5.58, "polarisation_of_plasmon_and_onset": "none, as they are those of the mean ε", "lowest_plasmon_eV": 18.81, "interband_onset_eV": null, "reflectance_percent": {"450 nm": 48, "550 nm": 56, "633 nm": 57, "650 nm": 58}, "permittivity_at_633_nm": {"ε1": -4.6, "ε2": 19}, "interband_ε2": {"0.5 eV": 15, "0.75 eV": 19, "1 eV": 21, "1.25 eV": 23, "1.5 eV": 22, "2 eV": 18, "3 eV": 10, "5 eV": 5.3}, "plasmonic_quality_−ε1/ε2_at_633_nm": 0.25, "colour_CIELAB": {"L*": 80, "a*": -1, "b*": 7, "C*": 7}, "sunlight_absorbed_by_an_opaque_piece_percent": 40, "daylight_through_a_10_nm_film_percent": 28, "width_of_hyperbolic_range_eV": 0.0, "absorption_of_a_small_sphere_in_water_um2_per_um3": {"400 to 700 nm": 20, "700 to 1350 nm": 6.1}, "mean_interband_ε2_from_800_to_2500_nm": 20}, "ground_state": {"method": "r²SCAN", "program": "dft", "energy_above_hull_meV_per_atom": 0, "magnetic_order": "none"}, "notes_on_the_results": {"notes": ["The free electrons' plasma energy is 5.71 eV (5.8 across c and 5.6 along c). The mean ε₁ first rises through zero at 4.49 eV, but with an ε₂ of 5.6 that is too damped to count as a plasmon. The lowest zero that is sharp, or has little loss, is the plasmon at 18.81 eV.", "Up to 8 eV, the mean ε₂ of the transitions between bands has local peaks of 23 at 1.3 eV and 8.1 at 5.4 eV. It is already over 1 at 0.3 eV, the lowest energy that is looked at, so no onset is given. A clear window, in which it stays under 1 just above the plasmon, is looked for only where the plasmon lies under 5 eV.", "At 633 nm, depending on the polarisation, it reflects 60% across c and 52% along c, a contrast of 8 points.", "Between 0.5 and 5 eV, a small sphere of it in water absorbs with its most prominent peak at 4.39 eV, where its cross-section for each volume is 63 μm² per μm³ and ε is −0.76 + 5.4i for the polarisation that absorbs most. The sphere's plasmon needs ε₁ near −3.5 and a small ε₂.", "From 6.17 eV to 6.47 eV, ε₁ is negative for one polarisation and positive for another, and that is the widest of several such stretches. But to count as hyperbolic it has to be larger in size than ε₂ in both, and no such range is 0.05 eV wide. Within that stretch it comes nearest at 6.35 eV, where ε is 0.28 + 4.8i across c and −0.27 + 4.6i along c."]}, "run_times": {"this_property": ["r²SCAN single point with independent-particle optics (4 atoms, 980 k-points, 245-point k-mesh for the optics, 59 bands, k·p interpolation between the k-points): 31 s on 4 vCPUs (AMD EPYC)."]}}